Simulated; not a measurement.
{"formula": "TiGe2O6", "space_group": "C2/c", "property": "point defect", "of": {"defect": "F on O's site", "site": ["O", "8f", 0.1346, 0.4768, 0.9442]}, "method": {"name": "r²SCAN supercell at one k-point, searched from several starting structures in PBEsol, corrected for its size, and set against HSE06's band edges", "program": "VASP 6.6.1, with our DFT code for the band edges and the permittivity, and pydefect 0.10.1 for the correction", "known_error": "Twenty donors' levels were 0.15 eV from measured ones on average, but the seven deeper than 0.1 eV were 0.4 off and the worst 1.4; formation energies were 0.5 eV off for Schottky and Frenkel pairs, nearly all in halides, and a like calculation of neutral oxygen vacancies was 0.8 eV off."}, "notes": ["Only the nearest neighbours are listed, so longer bonds may be left out. In such a compound of Ti, HSE06's gap may be too wide as well as too narrow, and the levels' depths err with it. The edges' error also passes into the formation energies of charged states, and of those with a shallow or localised carrier.", "The remaining notes are on the crystal's structure and ground state.", "In a wide-gap oxide of Ti, V, Nb, Ta, Mo or W, the gap in r²SCAN is typically 0 to 15% below the measured edge of absorption, by our tests."], "caution": "Some of these results are doubtful; see the notes after them.", "structure": {"cell": {"a": 9.968, "b": 8.89, "c": 5.554, "beta": 109.84}, "sites": [["Ti", "4e", 0, 0.1019, 0.25], ["Ge", "8f", 0.2049, 0.4139, 0.2571], ["O", "8f", 0.1075, 0.0681, 0.6252], ["O", "8f", 0.1346, 0.4768, 0.9442], ["O", "8f", 0.1418, 0.23, 0.2448]], "relaxed_in": "r²SCAN", "starting_structure": "a calculated one from the Alexandria database"}, "values": {"host_band_gap_eV": 5.13, "stable_charges": [1], "further_charges_may_be_stable": true, "transition_levels": [], "formation_energy_with_fermi_level_at_valence_band_top_eV": {"+1": -2.88}, "formation_energy_with_fermi_level_in_mid_gap_eV": -0.31, "growth_for_these_energies": {"favours_the_defect": "most", "chemical_potentials_from_elements_at_0_K_eV": {"F": -3.5, "O": -2.73}, "in_equilibrium_with": ["the phases into which the crystal would decompose, in its place", "elemental Ge", "solid GeO₂ from the Materials Project", "solid TiO₂ from the Materials Project", "solid TiOF₂ from our own calculations"]}}, "ground_state": {"method": "r²SCAN", "program": "our DFT code", "energy_above_hull_meV_per_atom": 51, "magnetic_order": "none"}, "notes_on_the_results": {"notes": ["Charges from +1 to −1 were calculated, in a supercell of 72 atoms whose images lie 10.0 Å apart. There, at one mean-value k-point, away from Γ, VASP relaxed 13 defect structures with PBEsol, and then, with r²SCAN, the best at each charge that the defect held. A relaxation stops, often at its first step in the second functional, once it is predicted to gain under 4 meV more in the first or 8 meV in the second, and that gain is counted. One that runs out of steps may have up to 50 meV left. The size correction (after Kumagai and Oba) uses a static permittivity of 9.3 to 13.0 by axis. Of three sites it is on the one that is lowest at a charge of +1, by 0.01 and 0.28 eV in PBEsol. Its other charges were started only there, and on another site its levels may differ.", "Aligned by the mean electrostatic potential, HSE06's valence-band top lies 0.80 eV below r²SCAN's, and its conduction-band bottom 0.53 eV above r²SCAN's, whose gap is 3.80 eV with the supercell's settings. Unless it is said below, a deep level stays put while those edges move, so its depth changes by that edge's shift.", "At a charge of +1, it has 2 Ge at 1.80 to 2.11 Å, where O had 2 Ge at 1.73 Å, and lies 0.3 Å off the site. At a charge of −1, it has 1 Ge at 1.84 Å, where O had 2 Ge at 1.73 Å (of which 1 Ge is now 2.63 Å away), and lies 1.7 Å off the site.", "These energies put the crystal 51 meV per atom above its competing phases of other formulas, so it is taken as level with them, which narrows the chemical potentials' range or fixes them.", "The following capture's numbers are only for information, and aren't settled, since the energy of one of its two charges isn't. At a charge of 0 the defect can capture a hole from the valence-band top, which frees 4.12 eV. The atoms then move, by 2.0 amu^½ Å in mass-weighted distance, and give 0.91 eV to phonons, so the emission peaks at 3.21 eV. Of that relaxation, 0.32 eV is the correction for the cell's size, mostly for the ions' polarisation beyond it. The motion and its forces are only those within the cell. By the forces that set off that motion, the phonons' mean energy is 79 meV, and so the Huang–Rhys factor is 11. That makes the band 0.63 eV wide at half its height in the cold, and 0.66 eV at 300 K. The two states' parabolas cross 2.9 eV up, which is the classical barrier to capture without light. Any error in HSE06's gap passes into these energies. This capture is at the level (+1/0), 4.12 eV above the valence-band top and 1.01 eV below the conduction-band bottom. That isn't among the levels above, since the state at a charge of 0 misses being stable by 0.17 eV where it comes nearest. In that state the electron traps itself. 87% of its orbital is on one Ti. The Ti's 6 bonds to O, of 1.82 to 2.10 Å, lengthen by between 0.02 and 0.14 Å.", "At a charge of −1, but for the move of the conduction-band bottom to HSE06's, electrons are bound hardly more deeply than in the perfect crystal, if at all, and may lie on the host. So that charge isn't counted. Whether a charge more negative than +1 is stable isn't known, since that turns on an energy that this method can't give.", "These numbers aren't settled, and are only for information. With the Fermi level at the valence-band top, the formation energy came out at 1.24 eV at a charge of 0 and 5.02 eV at −1. Counted from the valence-band top, the runs put the level (+1/−1) at 3.95 eV.", "F₂ and O₂ are taken as no richer than at 1000 K and 1 bar, and all else is at 0 K. With the Fermi level less than 2.88 eV above the valence-band top its energy is below zero, so it would form until it had pushed the Fermi level back. No growth is in equilibrium with so unstable a crystal. Its own atoms' chemical potentials are on average 0.05 eV higher than those that are used, and one element's may be many times that, which would shift the formation energies, but not the levels."]}, "run_times": {"this_property": ["Our DFT code, r²SCAN single point (18 atoms, 36 k-points): 8 s on 4 vCPUs (AMD EPYC).", "Our DFT code, HSE06 single point with band energies (18 atoms, 30 k-points, bands at 3 k-points): 69 s on 16 vCPUs (AMD EPYC).", "Our DFT code, r²SCAN single point with band energies (18 atoms, 90 k-points, bands at 4 k-points): 14 s on 4 vCPUs (AMD EPYC).", "Our DFT code, r²SCAN DFPT Γ-point phonons, permittivity and Born charges with their ground state (18 atoms, 36 k-points, further k-points of its own for the field's response): 34 s on 16 vCPUs (AMD EPYC).", "pydefect, finite-size charge corrections, 20 runs: 1 to 3 s each on 4 vCPUs (AMD EPYC), summing to 39 s.", "Its runs, timed or not, include those on the perfect crystal, and any on an element, but not those behind its hull of competing phases."]}}